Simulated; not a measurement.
{"formula": "PdAgZn6", "space_group": "P-6m2", "property": "relaxed structure and formation energy", "method": {"name": "r²SCAN", "program": "dft", "known_error": "On alloys and other crystals with few anions or none in our tests, it missed measured formation enthalpies by 0.05 eV per atom and volumes by 1.5% on average. Its competing phases and elements may have used any of our builds. Put on one zero, their energies agreed within 0.13 meV per atom in nine of ten, but about one magnetic run in fifty ended in another state."}, "notes": ["The hull is built from a list of measured and predicted phases of these elements, in the same method. Most of those were relaxed by a learned potential and then loosely by DFT, which in a few left the potential's cell as it was.", "In our tests the cohesive energies of 22 transition metals missed by 0.4 eV per atom on average, and a compound carries its elements' errors in proportion.", "The states at the Fermi level are averaged over about 0.1 eV.", "A label such as Zn1 counts that element's sites, in the structure's order.", "The formation energy is relative to fcc Pd (ferromagnetic in r²SCAN, unlike the real metal; the moments lower that metal by about 10 meV per Pd atom), fcc Ag and hcp Zn.", "Our list of phases has no other structure of this formula, so none was compared."], "structure": {"cell": {"a": 5.476, "c": 4.406}, "sites": [["Pd", "1a", 0, 0, 0], ["Ag", "1d", "1/3", "2/3", 0.5], ["Zn", "3j", 0.5026, 0.4974, 0], ["Zn", "3k", 0.8344, 0.1656, 0.5]], "relaxed_in": "r²SCAN", "before_relaxation": {"source": "a calculated one from the Alexandria database", "space_group": "Amm2", "cell": {"a": 4.386, "b": 5.77, "c": 9.463}, "sites": [["Pd", "2a", 0, 0, 0], ["Ag", "2b", 0.5, 0, 0.3216], ["Zn", "2a", 0, 0, 0.4972], ["Zn", "2b", 0.5, 0, 0.8274], ["Zn", "4d", 0, 0.2419, 0.7471], ["Zn", "4e", 0.5, 0.2495, 0.5738]]}}, "values": {"formation_energy_eV_per_atom": -0.189, "energy_above_hull_meV_per_atom": 31, "cohesive_energy_eV_per_atom": 2.16, "band_gap_eV": 0.0, "states_at_fermi_level_per_eV_per_atom": 0.26, "unenhanced_sommerfeld_coefficient_mJ_per_K2_per_mol_of_atoms": 0.62, "density_g_per_cm3": 8.8, "volume_Å3_per_atom": 14.3, "magnetic_order": "none", "dimensions_of_bonding": 3, "is_polar": false, "nearest_neighbours_Å": {"Zn–Zn": 2.7, "Pd–Zn": 2.71, "Ag–Zn": 2.73}, "neighbours": {"Pd": "12 Zn (6 at 2.71 and 6 at 2.74 Å) [anticuboctahedron]", "Ag": "12 Zn (6 at 2.73 and 6 at 2.74 Å) [anticuboctahedron]", "Zn1": "8 Zn (2 at 2.70, 4 at 2.71 and 2 at 2.78 Å), 2 Ag at 2.73 Å and 2 Pd at 2.74 Å [anticuboctahedron]", "Zn2": "2 Pd at 2.71 Å, 8 Zn (4 at 2.71, 2 at 2.72 and 2 at 2.76 Å) and 2 Ag at 2.74 Å [anticuboctahedron]"}, "shortest_distances_of_other_pairs_Å": {"Pd–Ag": 3.85}, "lowest_mixture_of_other_formulas": [{"formula": "Pd2Zn11", "space_group": "I-43m", "share_of_atoms": 0.596, "formation_energy_eV_per_atom": -0.261, "structure_is_by_analogy": true}, {"formula": "Ag6Zn7", "space_group": "R-3m", "share_of_atoms": 0.271, "formation_energy_eV_per_atom": -0.052, "structure_is_from": "Alexandria"}, {"formula": "PdZn3", "space_group": "I4/mmm", "share_of_atoms": 0.133, "formation_energy_eV_per_atom": -0.376, "structure_is_from": "the Materials Project"}], "energy_above_that_mixture_meV_per_atom": 31}, "notes_on_the_results": {"notes": ["DFT reaches this structure both by itself and after a learned potential has taken the relaxation's first steps. No distortion of lower symmetry was looked for, except any that an order of spins or orbitals brings, so the crystal may be unstable against one.", "The crystal's relaxation began in space group Amm2 with 8 atoms in the primitive cell, and ended within 0.03 Å of the higher symmetry of space group P-6m2.", "No lower state came from starting with parallel or opposed spins."]}, "run_times": {"relaxation_and_ground_state": ["The learned potential PET-MAD, first guess at the structure, which DFT may not use (8 atoms): 13 s on 4 vCPUs (AMD EPYC).", "r²SCAN single point, 7 runs (8 atoms): from 8 s (300 k-points, light settings) to 29 s (288 k-points, spin-polarised, light settings) on 4 vCPUs, summing to 1.9 min.", "r²SCAN single point, 3 runs (16 atoms, spin-polarised, light settings): from 12 s (144 k-points) to 18 s (150 k-points) on 16 vCPUs (AMD EPYC), summing to 43 s.", "r²SCAN relaxation, 3 runs (8 atoms): from 9 s (336 k-points, 4 steps) to 19 s (768 k-points, 6 steps) on 16 vCPUs (AMD EPYC), summing to 38 s.", "r²SCAN relaxation (8 atoms, 120 k-points, 5 steps): 19 s on 4 vCPUs (Intel Xeon).", "r²SCAN single point with band energies (8 atoms, 360 k-points, bands at 317 k-points): 12 s on 16 vCPUs (AMD EPYC).", "Together these used 35 vCPU-minutes."]}}